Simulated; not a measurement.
{"material": "Mo₃Si on ZnTe(001)", "family": "semiconductors under one contact", "design": {"semiconductor": "ZnTe", "face": "(001)", "contact": "Mo3Si"}, "name": "Mo₃Si on ZnTe(001)", "semiconductor": "ZnTe", "semiconductor_face": "(001)", "contact": "Mo3Si", "contact_structure": "A15", "contact_space_group": "Pm-3n", "spin": "none, so any magnetic order is left out", "terminating_element": null, "segregated_element": null, "method": "Periodic cells of alternating semiconductor and contact, each with two interfaces and its own orientation of the contact, which takes the strain. The learned potential PET-MAD chose each cell's endings and arrangement. Our DFT code then relaxed all but the semiconductor's middle in r²SCAN (PAW, 480 eV). A barrier joins r²SCAN's Fermi level to the bulk's HSE06 band edges through the electrostatic potential in that middle, with spin–orbit coupling in the valence edge. It and the interface energy are means of the cell's two interfaces. The interface energy is against the bulk semiconductor and the strained contact, whose strain energy is the learned potential's, at the chemical potentials given, which are in the middle of any range that is left free, and against the pure element for any added atoms. That with no reservoir has each cell at the potentials that favour it least, of those that the two crystals allow. A relaxation has settled once its forces are under 0.12 eV/Å and the next step promises under 0.03 eV, or once they are under 0.35 eV/Å and two steps have gained under 0.03 eV.", "check_against_measurements": {"summary": "The calculated electron barriers were compared with 84 published values, for cleanly laid metals and a few silicides on 16 semiconductors, and their difference between two semiconductors under one contact was 0.42 eV off (root mean square), or 0.38 eV without two partly finished cases. Diamond, SiC, GaN and ZnO were then set aside, as their barriers had been 0.6 to 1.2 eV off in separate checks of changing the contact, and on the other eleven it was 0.30 eV off, against 0.58 eV for predicting none, with barriers that were 0.16 eV too low on average, and nearly 0.4 eV on ZnS, ZnTe and CdTe. The difference between two contacts on one III–V crystal was worse than predicting none, and so was that between two nitrides or other such compounds on Si or Ge. On Ge, counting a later comparison, six of the seven contacts that were calculated under 0.35 eV measure 0.49 to 0.60. The ordered alloys, InAs, GaSb, AlSb, AlP, BP, BAs, BeTe, CdSe, the polar faces of CdS, compound contacts on any of these but Si and Ge, hole barriers, interface energies and the effect of changing the face are unchecked.", "properties": {"electron barrier": {"bar": "missed, with an error in a change of 0.42 eV, against a bar of 0.40 and 1.50 for predicting no change, once two partly finished cases are counted", "least_change_taken_as_resolved": "0.45 eV"}}, "failed": {"a barrier's change between two contacts on one III–V crystal": "an error in a change of 0.22 eV, against a bar of 0.40 and 0.17 for predicting no change", "a barrier's change between two nitrides or other such compounds on Si or Ge": "an error in a change of 0.36 eV, against a bar of 0.40 and 0.26 for predicting no change"}}, "notes": ["with one cell, the barrier is that of the arrangement found, and another search could give a different one", "every interface is clean and at 0 K; the search lets the outer 3 to 4 Å of each crystal mix, which for a reactive metal can take up most or all of the contact, as that may be only 11 Å thick", "the search is short and can miss the lowest arrangement, and the barriers have no image lowering or band bending", "the k-mesh is shifted to leave out the zone's centre, so states at a band's very edge aren't sampled; a negative barrier means that the Fermi level lies in the band, and its size is rough", "VASP supplied the band edges' small steps from the k-mesh to the true extrema, and the spin–orbit shift"], "caution": "Some of these results are doubtful; see the notes after them.", "electron_barrier_eV": 1.21, "hole_barrier_eV": 0.75, "hse06_band_gap_eV": 1.96, "interface_energy_J_per_m2": 1.93, "interface_energy_with_no_reservoir_J_per_m2": 2.32, "values_are": "means over the cells", "cells_without_a_result": 0, "barrier_standard_error_eV": 0.58, "barrier_standard_error_is": "from the difference between a cell's two interfaces", "chemical_potentials_against_the_elements_eV": {"Zn": -0.57, "Te": -0.57, "Mo": -0.22, "Si": -0.66}, "cells": [{"contact_face": "(100)", "contact_strains_percent": [-1.0, -1.0], "area_angstrom2": 93.5, "formula": "Mo79Si28Te41Zn35", "electron_barrier_eV": 1.21, "hole_barrier_eV": 0.75, "interface_energy_J_per_m2": 1.93, "rough_electron_barriers_at_the_semiconductors_upper_and_lower_faces_from_the_field_in_its_middle_eV": [1.79, 0.62], "depth_of_the_deepest_atom_whose_bonding_differs_from_the_bulks_angstrom": 3.4, "k_mesh": [4, 4, 1], "largest_force_eV_per_angstrom": 0.095, "relaxation_settled": true, "thickest_mixed_layer_angstrom": 0.0, "contact_atoms": 107, "contact_atoms_over_3.6_angstrom_from_the_semiconductors": 79, "structure_from_the_learned_potential": {"lattice_angstrom": [[4.324, 8.647, 0.0], [-8.647, 4.324, 0.0], [-3.528, 1.814, 40.903]], "species": ["Mo", "Mo", "Mo", "Mo", "Mo", "Mo", "Si", "Mo", "Si", "Mo", "Si", "Si", "Mo", "Mo", "Mo", "Mo", "Mo", "Si", "Mo", "Si", "Mo", "Mo", "Mo", "Si", "Si", "Mo", "Mo", "Te", "Te", "Te", "Te", "Te", "Zn", "Zn", "Zn", "Zn", "Zn", "Te", "Te", "Te", "Te", "Te", "Zn", "Zn", "Zn", "Zn", "Zn", "Te", "Te", "Te", "Te", "Te", "Zn", "Zn", "Zn", "Zn", "Zn", "Te", "Te", "Te", "Te", "Te", "Zn", "Zn", "Zn", "Zn", "Zn", "Te", "Te", "Te", "Te", "Te", "Zn", "Zn", "Zn", "Zn", "Zn", "Te", "Te", "Te", "Te", "Te", "Zn", "Zn", "Zn", "Zn", "Zn", "Te", "Te", "Te", "Te", "Te", "Zn", "Zn", "Zn", "Te", "Te", "Te", "Te", "Te", "Te", "Zn", "Zn", "Mo", "Mo", "Mo", "Mo", "Mo", "Mo", "Mo", "Mo", "Si", "Si", "Si", "Si", "Mo", "Mo", "Mo", "Mo", "Si", "Si", "Mo", "Mo", "Si", "Si", "Mo", "Mo", "Mo", "Mo", "Mo", "Mo", "Mo", "Mo", "Mo", "Mo", "Mo", "Mo", "Mo", "Mo", "Mo", "Mo", "Mo", "Mo", "Si", "Si", "Si", "Si", "Mo", "Mo", "Mo", "Mo", "Si", "Si", "Si", "Si", "Mo", "Mo", "Mo", "Mo", "Mo", "Mo", "Mo", "Mo", "Mo", "Mo", "Mo", "Mo", "Mo", "Mo", "Mo", "Mo", "Mo", "Mo", "Mo", "Mo", "Si", "Si", "Si", "Si", "Mo", "Mo", "Mo", "Mo"], "cartesian_positions_angstrom": [[-3.508, 8.395, -14.811], [-1.345, 7.326, -14.794], [0.811, 6.253, -14.795], [-3.522, 3.008, -14.768], [-5.68, 9.477, -14.779], [-1.364, 1.896, -14.761], [-1.37, 4.631, -14.75], [-7.827, 5.173, -14.734], [-3.513, 11.069, -14.725], [-5.689, 4.092, -14.73], [0.806, 8.948, -14.722], [-5.698, 6.795, -14.688], [3.055, 7.825, -13.373], [0.786, 3.557, -13.37], [-3.595, 5.765, -13.336], [-1.339, 10.061, -13.311], [-5.005, 8.193, -12.508], [-2.356, 7.801, -12.479], [-1.926, 3.512, -12.438], [1.807, 5.724, -12.445], [-3.011, 12.096, -12.405], [-0.845, 5.74, -12.423], [1.391, 10.034, -12.404], [-0.244, 1.373, -12.391], [-4.6, 3.577, -12.39], [0.333, 7.802, -12.393], [-6.24, 5.844, -12.221], [-3.237, 9.727, -10.917], [-6.462, 7.948, -10.122], [1.913, 8.614, -10.044], [-1.944, 4.683, -9.938], [-6.521, 4.319, -9.871], [-4.188, 4.388, -8.5], [4.168, 8.648, -8.479], [0.09, 4.229, -8.45], [-4.53, 8.667, -8.44], [0.333, 8.661, -8.072], [-0.007, 10.872, -6.882], [-4.298, 6.514, -6.911], [-4.349, 10.811, -6.924], [-0.015, 2.129, -6.897], [0.01, 6.433, -6.878], [2.162, 6.486, -5.35], [-2.162, 2.162, -5.35], [-2.162, 6.486, -5.35], [-2.162, 10.809, -5.35], [-6.486, 6.486, -5.35], [2.162, 8.647, -3.822], [-2.162, 4.324, -3.822], [-2.162, 8.647, -3.822], [-6.486, 4.324, -3.822], [-6.486, 8.647, -3.822], [-4.324, 8.647, -2.293], [0.0, 0.0, -2.293], [0.0, 4.324, -2.293], [0.0, 8.647, -2.293], [-4.324, 4.324, -2.293], [-4.324, 10.809, -0.764], [0.0, 2.162, -0.764], [0.0, 6.486, -0.764], [0.0, 10.809, -0.764], [-4.324, 6.486, -0.764], [-2.162, 6.486, 0.764], [-2.162, 10.809, 0.764], [-6.486, 6.486, 0.764], [2.162, 6.486, 0.764], [-2.162, 2.162, 0.764], [-2.162, 8.647, 2.293], [-6.486, 4.324, 2.293], [-6.486, 8.647, 2.293], [2.162, 8.647, 2.293], [-2.162, 4.324, 2.293], [0.0, 4.324, 3.822], [0.0, 8.647, 3.822], [-4.324, 4.324, 3.822], [-4.324, 8.647, 3.822], [-8.647, 4.324, 3.822], [0.0, 6.486, 5.35], [0.0, 10.809, 5.35], [-4.324, 6.486, 5.35], [-4.324, 10.809, 5.35], [0.0, 2.162, 5.35], [-6.489, 6.475, 6.901], [2.172, 6.484, 6.885], [-2.186, 2.18, 6.934], [-2.157, 6.37, 6.858], [-2.146, 10.873, 6.887], [2.095, 4.333, 8.385], [-6.794, 4.32, 8.469], [2.304, 8.636, 8.402], [-2.106, 8.569, 8.39], [-2.003, 4.334, 8.558], [-4.424, 4.713, 9.16], [0.121, 8.106, 9.659], [-4.338, 8.774, 9.75], [-5.128, 6.649, 11.383], [1.15, 6.17, 11.396], [-3.269, 10.772, 11.427], [-0.885, 1.798, 11.424], [0.043, 9.496, 12.223], [-2.133, 5.044, 12.263], [3.346, 7.773, 12.276], [1.272, 3.286, 12.349], [0.023, 5.383, 13.905], [1.069, 7.523, 13.912], [2.195, 9.705, 13.913], [-1.062, 3.182, 13.94], [-2.205, 11.884, 14.016], [-5.467, 5.348, 14.03], [-4.368, 7.567, 14.031], [-3.334, 9.684, 14.032], [-1.686, 7.545, 14.05], [-3.827, 3.232, 14.062], [-8.089, 5.348, 14.086], [-5.951, 9.688, 14.098], [-2.724, 5.374, 14.962], [-0.58, 9.693, 14.957], [3.758, 7.536, 15.03], [-7.041, 7.531, 15.041], [1.597, 8.62, 16.336], [-0.56, 4.295, 16.346], [-0.545, 6.982, 16.361], [-2.702, 2.657, 16.368], [-4.876, 6.444, 16.38], [-2.716, 10.771, 16.377], [1.604, 5.911, 16.404], [-4.879, 3.743, 16.405], [-0.554, 1.582, 16.406], [-2.721, 8.062, 16.413], [-7.036, 4.818, 16.416], [-4.878, 9.146, 16.424], [-2.71, 5.359, 17.554], [-7.048, 7.528, 17.566], [-0.549, 9.684, 17.542], [-4.888, 11.856, 17.556], [-0.017, 5.362, 18.817], [-4.338, 7.521, 18.832], [2.146, 9.686, 18.816], [-2.176, 11.845, 18.828], [1.065, 7.527, 18.816], [-3.256, 9.686, 18.831], [-1.096, 3.202, 18.818], [-5.417, 5.361, 18.83], [-1.631, 7.526, 18.823], [-5.962, 9.691, 18.84], [-3.793, 3.2, 18.826], [-8.124, 5.366, 18.842], [-2.716, 5.361, 20.037], [-7.043, 7.525, 20.051], [-0.554, 9.686, 20.036], [-4.881, 11.85, 20.049], [-0.558, 4.283, 21.274], [-4.88, 6.444, 21.275], [1.607, 8.611, 21.27], [-2.717, 10.769, 21.274], [-2.719, 8.066, 21.272], [1.602, 5.905, 21.27], [-4.881, 3.742, 21.274], [-0.559, 1.582, 21.278], [-0.556, 6.984, 21.267], [-4.88, 9.146, 21.275], [-2.717, 2.661, 21.275], [-7.042, 4.822, 21.278], [-2.72, 5.358, 22.502], [-7.046, 7.52, 22.508], [-0.552, 9.688, 22.502], [-4.881, 11.853, 22.51], [-0.019, 5.361, 23.722], [-4.345, 7.522, 23.712], [2.145, 9.686, 23.74], [-2.179, 11.845, 23.719], [1.064, 7.525, 23.71], [-3.256, 9.686, 23.712], [-1.1, 3.199, 23.734], [-5.424, 5.359, 23.722], [-1.633, 7.524, 23.701], [-5.963, 9.69, 23.697], [-3.797, 3.2, 23.721], [-8.13, 5.365, 23.724], [-2.717, 5.365, 25.014], [-7.056, 7.536, 25.023], [-0.552, 9.683, 25.016], [-4.876, 11.847, 25.023]]}, "structure_relaxed_in_r2scan": {"lattice_angstrom": [[4.324, 8.647, 0.0], [-8.647, 4.324, 0.0], [-3.524, 1.807, 40.957]], "species": ["Mo", "Mo", "Mo", "Mo", "Mo", "Mo", "Si", "Mo", "Si", "Mo", "Si", "Si", "Mo", "Mo", "Mo", "Mo", "Mo", "Si", "Mo", "Si", "Mo", "Mo", "Mo", "Si", "Si", "Mo", "Mo", "Te", "Te", "Te", "Te", "Te", "Zn", "Zn", "Zn", "Zn", "Zn", "Te", "Te", "Te", "Te", "Te", "Zn", "Zn", "Zn", "Zn", "Zn", "Te", "Te", "Te", "Te", "Te", "Zn", "Zn", "Zn", "Zn", "Zn", "Te", "Te", "Te", "Te", "Te", "Zn", "Zn", "Zn", "Zn", "Zn", "Te", "Te", "Te", "Te", "Te", "Zn", "Zn", "Zn", "Zn", "Zn", "Te", "Te", "Te", "Te", "Te", "Zn", "Zn", "Zn", "Zn", "Zn", "Te", "Te", "Te", "Te", "Te", "Zn", "Zn", "Zn", "Te", "Te", "Te", "Te", "Te", "Te", "Zn", "Zn", "Mo", "Mo", "Mo", "Mo", "Mo", "Mo", "Mo", "Mo", "Si", "Si", "Si", "Si", "Mo", "Mo", "Mo", "Mo", "Si", "Si", "Mo", "Mo", "Si", "Si", "Mo", "Mo", "Mo", "Mo", "Mo", "Mo", "Mo", "Mo", "Mo", "Mo", "Mo", "Mo", "Mo", "Mo", "Mo", "Mo", "Mo", "Mo", "Si", "Si", "Si", "Si", "Mo", "Mo", "Mo", "Mo", "Si", "Si", "Si", "Si", "Mo", "Mo", "Mo", "Mo", "Mo", "Mo", "Mo", "Mo", "Mo", "Mo", "Mo", "Mo", "Mo", "Mo", "Mo", "Mo", "Mo", "Mo", "Mo", "Mo", "Si", "Si", "Si", "Si", "Mo", "Mo", "Mo", "Mo"], "cartesian_positions_angstrom": [[-3.536, 8.417, -14.845], [-1.368, 7.337, -14.839], [0.788, 6.266, -14.848], [-3.53, 3.027, -14.821], [-5.689, 9.488, -14.842], [-1.377, 1.926, -14.819], [-1.388, 4.644, -14.781], [-7.847, 5.181, -14.783], [-3.522, 11.087, -14.736], [-5.713, 4.101, -14.772], [0.797, 8.961, -14.766], [-5.721, 6.795, -14.702], [3.043, 7.826, -13.41], [0.77, 3.568, -13.412], [-3.598, 5.756, -13.372], [-1.321, 10.044, -13.336], [-5.028, 8.282, -12.55], [-2.406, 7.814, -12.526], [-1.965, 3.504, -12.451], [1.785, 5.724, -12.511], [-2.985, 12.188, -12.444], [-0.856, 5.772, -12.454], [1.414, 10.062, -12.438], [-0.244, 1.385, -12.444], [-4.619, 3.593, -12.451], [0.307, 7.795, -12.438], [-6.248, 5.883, -12.224], [-3.197, 9.796, -11.016], [-6.387, 8.043, -10.094], [1.86, 8.554, -10.046], [-1.948, 4.781, -9.953], [-6.516, 4.352, -9.877], [-4.181, 4.345, -8.593], [4.156, 8.674, -8.555], [0.088, 4.182, -8.53], [-4.664, 8.573, -8.241], [0.336, 8.645, -8.032], [-0.009, 10.91, -6.889], [-4.292, 6.406, -6.867], [-4.349, 10.822, -6.961], [-0.019, 2.114, -6.902], [0.021, 6.37, -6.871], [2.162, 6.486, -5.35], [-2.162, 2.162, -5.35], [-2.162, 6.486, -5.35], [-2.162, 10.809, -5.35], [-6.486, 6.486, -5.35], [2.162, 8.647, -3.822], [-2.162, 4.324, -3.822], [-2.162, 8.647, -3.822], [-6.486, 4.324, -3.822], [-6.486, 8.647, -3.822], [-4.324, 8.647, -2.293], [0.0, 0.0, -2.293], [0.0, 4.324, -2.293], [0.0, 8.647, -2.293], [-4.324, 4.324, -2.293], [-4.324, 10.809, -0.764], [0.0, 2.162, -0.764], [0.0, 6.486, -0.764], [0.0, 10.809, -0.764], [-4.324, 6.486, -0.764], [-2.162, 6.486, 0.764], [-2.162, 10.809, 0.764], [-6.486, 6.486, 0.764], [2.162, 6.486, 0.764], [-2.162, 2.162, 0.764], [-2.162, 8.647, 2.293], [-6.486, 4.324, 2.293], [-6.486, 8.647, 2.293], [2.162, 8.647, 2.293], [-2.162, 4.324, 2.293], [0.0, 4.324, 3.822], [0.0, 8.647, 3.822], [-4.324, 4.324, 3.822], [-4.324, 8.647, 3.822], [-8.647, 4.324, 3.822], [0.0, 6.486, 5.35], [0.0, 10.809, 5.35], [-4.324, 6.486, 5.35], [-4.324, 10.809, 5.35], [0.0, 2.162, 5.35], [-6.479, 6.51, 6.9], [2.172, 6.483, 6.894], [-2.179, 2.126, 6.918], [-2.156, 6.371, 6.849], [-2.154, 10.864, 6.892], [2.141, 4.356, 8.404], [-6.76, 4.345, 8.444], [2.323, 8.615, 8.423], [-2.102, 8.548, 8.392], [-1.915, 4.295, 8.475], [-4.344, 4.483, 8.885], [0.134, 8.128, 9.676], [-4.304, 8.75, 9.834], [-5.172, 6.699, 11.464], [1.133, 6.137, 11.362], [-3.256, 10.788, 11.459], [-0.775, 1.737, 11.464], [0.063, 9.516, 12.162], [-2.159, 5.016, 12.251], [3.318, 7.712, 12.273], [1.262, 3.396, 12.325], [0.004, 5.399, 13.901], [1.06, 7.526, 13.904], [2.185, 9.703, 13.904], [-1.062, 3.178, 13.934], [-2.197, 11.91, 14.069], [-5.476, 5.338, 14.076], [-4.364, 7.597, 14.064], [-3.349, 9.666, 14.064], [-1.696, 7.558, 14.07], [-3.837, 3.234, 14.068], [-8.114, 5.367, 14.064], [-5.984, 9.7, 14.138], [-2.736, 5.391, 14.95], [-0.582, 9.696, 14.939], [3.741, 7.546, 15.045], [-7.065, 7.541, 15.065], [1.565, 8.633, 16.341], [-0.598, 4.312, 16.345], [-0.563, 6.989, 16.392], [-2.717, 2.666, 16.386], [-4.903, 6.458, 16.405], [-2.736, 10.778, 16.398], [1.581, 5.922, 16.435], [-4.898, 3.754, 16.435], [-0.573, 1.594, 16.432], [-2.74, 8.071, 16.45], [-7.06, 4.832, 16.449], [-4.897, 9.16, 16.466], [-2.735, 5.372, 17.542], [-7.081, 7.544, 17.551], [-0.57, 9.697, 17.526], [-4.913, 11.871, 17.54], [-0.035, 5.373, 18.83], [-4.363, 7.533, 18.86], [2.127, 9.698, 18.833], [-2.199, 11.858, 18.852], [1.044, 7.538, 18.836], [-3.279, 9.702, 18.862], [-1.117, 3.21, 18.832], [-5.443, 5.376, 18.858], [-1.656, 7.535, 18.847], [-5.982, 9.698, 18.863], [-3.815, 3.209, 18.842], [-8.144, 5.374, 18.862], [-2.738, 5.371, 20.045], [-7.063, 7.533, 20.072], [-0.576, 9.697, 20.043], [-4.899, 11.859, 20.063], [-0.578, 4.295, 21.279], [-4.894, 6.449, 21.285], [1.587, 8.618, 21.282], [-2.733, 10.771, 21.288], [-2.739, 8.073, 21.286], [1.583, 5.914, 21.282], [-4.902, 3.75, 21.286], [-0.582, 1.593, 21.292], [-0.575, 6.991, 21.28], [-4.899, 9.154, 21.286], [-2.736, 2.673, 21.286], [-7.061, 4.829, 21.289], [-2.739, 5.366, 22.516], [-7.061, 7.531, 22.527], [-0.568, 9.699, 22.514], [-4.893, 11.863, 22.522], [-0.036, 5.37, 23.728], [-4.364, 7.529, 23.714], [2.134, 9.695, 23.752], [-2.195, 11.849, 23.722], [1.051, 7.532, 23.716], [-3.273, 9.695, 23.717], [-1.116, 3.208, 23.74], [-5.442, 5.373, 23.728], [-1.653, 7.538, 23.714], [-5.974, 9.703, 23.711], [-3.816, 3.21, 23.736], [-8.142, 5.37, 23.736], [-2.733, 5.366, 25.039], [-7.078, 7.544, 25.064], [-0.56, 9.693, 25.047], [-4.89, 11.86, 25.058]]}}], "notes_on_the_results": {"notes": ["in cell 1 the two interfaces together are rich in the semiconductor's anions, as the search could choose among a face's endings and add atoms; a real contact with fewer to draw on could have another barrier", "the search could add or remove atoms at the chemical potentials given, as if from a reservoir, and the interface energy includes what that gained; had the two crystals been their only source, with pure elements left over, the same cells would give 2.32 J/m², or less if those elements reacted in turn", "the calculated gap is 0.2 to 0.4 eV narrower than the measured one"]}, "run_times": ["structure search with the learned potential PET-MAD (183 atoms): 1,350 s on 16 vCPUs (AMD EPYC).", "r²SCAN relaxation in our DFT code (183 atoms): 533 s on 16 vCPUs (Intel Xeon).", "r²SCAN single point in our DFT code (183 atoms): 640 s on 60 vCPUs (AMD EPYC)."]}